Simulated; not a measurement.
{"formula": "Hf3Ni3As4", "space_group": "I-43d", "property": "lattice thermal conductivity", "of": {"temperature_K": 300}, "method": {"name": "the phonons' Boltzmann equation with three-phonon, four-phonon and isotope scattering, and wave-like tunnelling between branches, on forces from r²SCAN", "program": "The DFT code, phono3py 4.13 and FourPhonon 1.3, with our own scripts for the force constants", "known_error": "In our test of r²SCAN near 300 K on 44 crystals that are bonded in three dimensions, it lay typically 13% above single crystals' measured values and 50% above polycrystals', and one in ten was off by a factor of 2."}, "notes": ["The crystal is taken as perfectly ordered, and any mixing of its elements on one kind of site, as in a solid solution, would usually lower the conductivity, and greatly if their masses differ widely.", "The conductivity is a mean over directions, for the perfect lattice as it is at 0 K, whether or not that survives to this temperature.", "The force constants were fitted to the forces in 50 randomly displaced supercells, with Born charges found by perturbation theory with r²SCAN.", "The strongest bonds set the cubic forces' share, which says little of a loosely held atom.", "The carriers' medians are weighted by the heat that each mode carries, and that of the free path needn't be the product of the other two. These medians follow whichever modes still carry the heat, so more scattering can raise them.", "Branches are counted from the lowest at each wavevector.", "The phonons' mesh has 343 wavevectors, and a listed mode's share of the heat is that of all its equivalent wavevectors together. The modes nearest Γ also stand for the longer waves that the mesh misses, so their shares, and those of the lowest frequencies, depend on the mesh.", "Tunnelling between branches is in the conductivity, and is left out of the shares of the heat and of the medians.", "Wavevectors q are in the reciprocal axes of the conventional cell.", "The values leave out spin–orbit coupling."], "values": {"conductivity_W_per_m_K": 3.0, "isotopically_pure_conductivity_W_per_m_K": 3.1, "conductivity_in_100_nm_grains_W_per_m_K": 1.9, "frequency_below_which_heat_is_carried_in_100_nm_grains_cm-1": {"50%": 50, "90%": 165}, "percent_of_heat_by_the_lowest_three_branches_in_100_nm_grains": 66, "lattice_thermal_diffusivity_mm2_per_s": 1.2, "isochoric_heat_capacity_MJ_per_m3_K": 2.46, "heat_carriers": {"median_free_path_nm": 54, "median_speed_km_per_s": 2.3, "median_lifetime_ps": 23, "percent_of_heat_capacity_that_carries_half_the_heat": 0.4}, "frequency_below_which_heat_is_carried_cm-1": {"50%": 37, "90%": 119}, "percent_of_heat_by_frequency_cm-1": {"0 to 40": 53, "40 to 60": 19, "60 to 80": 8, "80 to 100": 5, "100 to 120": 4, "120 to 140": 1, "140 to 160": 3, "160 to 180": 2, "over 180": 5}, "percent_of_heat_by_branch": {"1": 23, "2": 27, "3": 29, "4": 1, "5": 1, "6": 1, "7 to 60": 19}, "modes_that_carry_the_most_heat": [{"branch": 3, "at": "q = (1/7, 1/7, 0)", "equivalent_wavevectors": 12, "frequency_cm-1": 38, "speed_km_per_s": 4.5, "lifetime_ps": 31, "percent_of_heat": 18.4}, {"branch": 2, "at": "q = (1/7, 1/7, 0)", "equivalent_wavevectors": 12, "frequency_cm-1": 22, "speed_km_per_s": 2.7, "lifetime_ps": 55, "percent_of_heat": 11.4}, {"branch": 1, "at": "q = (1/7, 1/7, 0)", "equivalent_wavevectors": 12, "frequency_cm-1": 21, "speed_km_per_s": 2.6, "lifetime_ps": 49, "percent_of_heat": 9.8}, {"branch": 2, "at": "q = (2/7, 1/7, 1/7)", "equivalent_wavevectors": 24, "frequency_cm-1": 36, "speed_km_per_s": 2.3, "lifetime_ps": 25, "percent_of_heat": 5.9}, {"branch": 3, "at": "q = (2/7, 0, 0)", "equivalent_wavevectors": 6, "frequency_cm-1": 53, "speed_km_per_s": 4.2, "lifetime_ps": 23, "percent_of_heat": 4.9}, {"branch": 3, "at": "q = (2/7, 1/7, 1/7)", "equivalent_wavevectors": 24, "frequency_cm-1": 62, "speed_km_per_s": 3.2, "lifetime_ps": 10, "percent_of_heat": 4.7}, {"branch": 1, "at": "q = (2/7, 1/7, 1/7)", "equivalent_wavevectors": 24, "frequency_cm-1": 34, "speed_km_per_s": 2.1, "lifetime_ps": 22, "percent_of_heat": 4.2}, {"branch": 2, "at": "q = (3/7, 2/7, 1/7)", "equivalent_wavevectors": 48, "frequency_cm-1": 50, "speed_km_per_s": 1.6, "lifetime_ps": 11, "percent_of_heat": 2.1}], "heat_capacity_weighted_anharmonic_linewidth_percent_of_frequency": 1.2, "cubic_forces_at_classical_thermal_displacements_percent_of_harmonic": 15, "four_phonon_percent_of_heat_carrying_phonons_scattering": 6, "tunnelling_percent_of_conductivity": 8}, "structure": {"cell": {"a": 8.585}, "sites": [["Hf", "12a", 0.375, 0, 0.25], ["Ni", "12b", 0.875, 0, 0.25], ["As", "16c", 0.0802, 0.0802, 0.0802]], "relaxed_in": "r²SCAN", "starting_structure": "a calculated one from the Alexandria database"}, "ground_state": {"method": "r²SCAN", "program": "dft", "energy_above_hull_meV_per_atom": 0, "magnetic_order": "none"}, "notes_on_the_results": {"notes": ["The conductivity would be 6% higher without four-phonon scattering, and unchanged in the relaxation-time approximation.", "Our own correction for the longest sound waves, which phono3py's mesh samples poorly, gives 19% of the conductivity.", "The grains' walls are taken to scatter every phonon. The conductivity in grains includes 0.23 W/(m K) of tunnelling, which was calculated again with the walls' scattering added to the modes' widths.", "Tunnelling isn't calculated again for the mean values without four-phonon scattering and with one isotope of each element, but is held at 0.23 W/(m K).", "By the fitted force constants, the lowest optical mode at Γ is 77 cm⁻¹, with 99% of its kinetic energy on Hf; and the lowest mode of the waves that double the cell, at N, is 59 cm⁻¹, moving the atoms mostly across the wavevector, with 76% of its kinetic energy on Hf, 12% on As and 12% on Ni. A mode can be low because its atoms are heavy, so these shares needn't show which atom is held most loosely.", "A separate calculation of its harmonic spectrum, by frozen waves, found no imaginary mode at its own wavevectors.", "The remaining notes are on the crystal's structure and ground state.", "At its size, the gap in r²SCAN is typically 20 to 40% too narrow, by our tests, and can be under half the real one."]}, "run_times": {"this_property": ["Drawing of randomly displaced supercells: 2 s on 4 vCPUs (AMD EPYC).", "r²SCAN single point, 54 runs: from 17 s (60 atoms, 2×2×2 k-mesh) to 1.8 min (100 atoms, 2×2×2 k-mesh) on 16 vCPUs, summing to 39 min.", "r²SCAN DFPT permittivity and Born charges with their ground state (20 atoms, 5×5×5 k-mesh, further k-points of its own for the field's response): 34 s on 16 vCPUs (AMD EPYC).", "phono3py and FourPhonon, phonon Boltzmann transport with three-phonon scattering and randomly sampled four-phonon processes, after a fit of force constants to given forces (20 atoms, 343 three-phonon q-points): 93 s on 16 vCPUs (AMD EPYC).", "Together these used 11 vCPU-hours."]}}